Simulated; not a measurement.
{"formula": "NbRhIn", "space_group": "Immm", "property": "plasma frequency and Fermi velocity", "method": {"name": "r²SCAN", "program": "The DFT code and BoltzTraP2 26.3.1", "known_error": "In our tests on 28 metals, its plasma frequencies missed the measured ones by 13% in the median and were mostly too high, most of all in the magnets Fe and FeSn, at 1.7 and 2.6 times the measured."}, "notes": ["BoltzTraP2 interpolated the bands from 908 irreducible k-points. The sums over the Fermi surface are at 300 K, without spin–orbit coupling. The plasma frequency is Drude's, unscreened. All electrons are taken to have one mean free path λ, which isn't calculated. Correlations that make electrons heavier are left out."], "structure": {"cell": {"a": 4.493, "b": 5.397, "c": 8.482}, "sites": [["Nb", "4g", 0, 0.2624, 0], ["Rh", "4i", 0, 0, 0.3425], ["In", "4j", 0.5, 0, 0.1736]], "relaxed_in": "r²SCAN", "starting_structure": "a calculated one from the Alexandria database"}, "values": {"plasma_frequency_eV": 4.01, "rms_fermi_velocity_1e5_m_per_s": 5.12, "resistivity_times_mean_free_path_1e-16_ohm_m2": 16.9, "lowest_plasma_frequency_eV": 3.16, "highest_plasma_frequency_eV": 5.14, "resistivity_times_mean_free_path_along_best_axis_1e-16_ohm_m2": 12.3, "resistivity_times_mean_free_path_along_worst_axis_1e-16_ohm_m2": 21.8}, "ground_state": {"method": "r²SCAN", "program": "dft", "energy_above_hull_meV_per_atom": 58, "magnetic_order": "none"}, "notes_on_the_results": {"notes": ["The plasma frequency is 5.14 eV along b, 3.43 along a and 3.16 along c, with a root mean square of 4.01. On their own k-mesh, these sums have 0.40 states per eV and atom at the Fermi level.", "The resistivity times λ is 12.3 × 10⁻¹⁶ Ω m² along b, 19.7 along a and 21.8 along c, with a harmonic mean of 16.9."]}, "run_times": {"this_property": ["r²SCAN single point with band energies (6 atoms, 480 k-points, bands at 130 k-points): 25 s on 4 vCPUs (Intel Xeon).", "r²SCAN single point with band energies, 4 runs (6 atoms, 480 k-points): from 7 s (bands at 313 k-points) to 17 s (bands at 908 k-points) on 16 vCPUs (Intel Xeon), summing to 48 s.", "BoltzTraP2, band interpolation and Boltzmann transport, 3 runs (6 atoms, 5 bands): from 4 s (130 irreducible k-points) to 6 s (908 irreducible k-points) on 4 vCPUs (AMD EPYC), summing to 14 s.", "Together these used 15 vCPU-minutes."]}}